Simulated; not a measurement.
{"property": "capture of carriers at a defect's level", "host": "wurtzite GaN", "formula": "GaN", "space_group": "P6_3mc", "defect": "As on a site of N next to Be on a site of Ga", "symbol": "As_N–Be_Ga", "level": "(+1/0)", "series": ["Capture at the levels of As_N–Be_Ga in wurtzite GaN", "Capture at the (+1/0) level of As_N in wurtzite GaN, alone and with a neighbouring defect", "Capture at the (+1/0) level of Be_Ga in wurtzite GaN, alone and with a neighbouring defect"], "method": "Every value is calculated by DFT, and not measured, in our plane-wave PAW DFT code. Each is under its method's name: the screened hybrid HSE06; DD-r²SCAN, which is r²SCAN with a share of 1/ε∞ = 0.184 of unscreened exact exchange; the middle-range hybrid HISS; or plain r²SCAN, whose gap is too narrow. The cell has 156 sites, on r²SCAN's lattice, with one mean-value k-point and smooth cutoffs centred on 480 eV (HSE06 and HISS) and 510 eV (DD-r²SCAN and r²SCAN). Each charge's start came from a search of many sites, shapes and spins in r²SCAN and HSE06, on an earlier build. HSE06 relaxed those starts. To find two states that a downhill path joins, one charge's structure is then given the other charge and relaxed. Each method relaxed both states at those spins, and followed each along the line through the minima, with closed shells kept unpolarised. Lower electronic states were searched for at both minima's structures, and not at the other points. The points take a looser SCF tolerance than the default, which moved a test's energy by under 0.2 meV. Where the carrier leaves its orbital on the defect, the difference of the two curves is extended as a straight line. Levels have Kumagai and Oba's correction (Phys. Rev. B 89, 195205), and count from that method's own band edges. The ions beyond the cell are added, as a second vibration that a point charge displaces, to the relaxation energies, Huang–Rhys factors, light, barriers and cross-sections. Cross-sections follow Alkauskas, Yan and Van de Walle (Phys. Rev. B 90, 075202), on each method's anharmonic curves. All take HSE06's electron–phonon coupling with the bands within 26 meV of the edge, uncorrected for the cell's charge, and a point charge's Sommerfeld factor at HSE06's harmonic mean mass. That analysis is by our own code. There is no spin–orbit coupling, dispersion term, vibrational entropy or narrowing of the gap by vibrations.", "lab_check": {"result": "This kind missed most of the marks that were set before it was compared with measurements. Only its levels passed. The figures are HSE06's, mostly for Si, Ge and GaN, and no gate oxide or silicon nitride was checked.", "levels": "Passed in HSE06 and DD-r²SCAN, and missed in the other two. 55 of 57 were found, and missed by 0.13 eV on average (10% of the gap), and by up to 0.67. DD-r²SCAN's missed by 0.13, HISS's by 0.18 and r²SCAN's by 0.28. Differences within a host missed by 0.14 eV, which is 90% of their mean size, though those over 0.2 eV had the right sign in 93% of pairs. The only three in oxides (Ga₂O₃ and ZnO) were all about 0.4 eV too shallow (34 to 71% of their depth). HSE06's gaps of GaN and AlN are 8% too narrow, and the other hybrids' 5 to 16% too wide. Oxides' gaps may be further off.", "relaxation_energies": "Missed. 20 were too large by 0.17 eV on average (53% of the measured mean), as an offset and not a factor, and the other hybrids' were larger still. In GaN about 0.07 eV of that comes from how the measured ones are defined. Changes within a host were good to 28%, and those over 0.1 eV had the right sign in 96% of pairs. Ten phonon energies were 37% too low, largely as they leave out the ions beyond the cell.", "light": "Missed. All 16 energies were too low, by 0.45 eV on average (17%; DD-r²SCAN's missed by 12% and HISS's by 11%) and by up to 1.3 in ZnO, though changes over 0.2 eV within a host all had the right sign. Ten widths in GaN were within 11% on average, but their order was unreliable.", "cross_sections": "Missed badly. 30 of 44 got a value. The 16 that release under three times their relaxation energy were off by a median factor of 10, and by up to 10⁵. The other 14 were off by a median factor of about 6,000, and by up to 10¹⁰ or more, nearly all too low, as were all 7 at attractive centres.", "barriers": "Missed. The cross-sections' own had a value for only 11, which missed by 0.02 eV on average, or as much as their size. Of the 16 classical barriers on the curves, 8 were under 0.1 eV, and the rest were 0.12 to 2.3 eV. So a high barrier or a small cross-section here doesn't show that the real capture is slow."}, "known_error": "A random sample, of 69 levels of 25 defects, was repeated in HSE06 in a cell about twice as large, at one k-point. In gaps over 2 eV the levels moved by 0.3% of the gap on average, the relaxation energies by 1.5% of their mean and the barriers by 5% of theirs. In narrower gaps those were 1.3%, 7% and 27%, the last mostly in a few cases. Cross-sections typically moved under twofold, but at worst by over 10⁵ (in Ge). By the later, fuller set of those repeats, about one in nine distances between the minima, and one in seven Huang–Rhys factors, moved by 10% or more. Searching 26 crossings in all coordinates changed their barriers by about 20% of their mean, and lowered 5 by over 0.1 eV. In a small cell, VASP's HSE06 repeated 172 sums of the two relaxation energies to 0.3% of their mean in the wider gaps, and to 0.5% in the narrower. In one more it ended in another electronic state, and was 55% higher. A barrier that rests on an extended curve is rough. Searching 61 defects again, with three times the random moves, found a lower state at 7 of their 183 stable charges (4%).", "definitions": "Q is the mass-weighted distance along the straight line from the higher charge's minimum (x = 0) to the lower's (x = 1). A charge's relaxation energy is its energy at the other's structure above its own minimum. Its phonon energy is from the cell's curvature along Q about that minimum, and its Huang–Rhys factor counts the phonons in its relaxation. A barrier on the curves is the least classical energy at which the two states meet, with the carrier at its band's edge. Tunnelling or a crossing off the line can make a real activation energy far lower, and a repulsive centre's field adds to it. Marcus's is (released − λ)²/4λ, for the mean relaxation energy λ, where the two are within twofold. A capture is inverted if it releases more than the final charge's relaxation energy. Light's energies are vertical ones, between the level and that band's edge. They're given where they lie in the gap and both charges keep the carrier on the defect, and don't show that it glows. A width is at half height, for a Gaussian. It takes one vibration along the line for all those in the cell, and so is narrower than they would give wherever soft and stiff ones both take part. A cross-section is for direct capture by many phonons alone, into one final structure, and is the coefficient over √(3kT/m), with the density-of-states mass. It leaves out capture through excited or hydrogen-like states, other vibrations, Auger capture and light, so a real one can be far larger. The carrier is taken to be in its band, though many oxides trap holes by themselves. A host's atom between the sites, with an empty site beside it, has sometimes just swung aside by about 1 Å, with its bonds whole. A small v is a vacancy.", "notes_with_values_in_HSE06_unless_they_name_another_method": ["Some of these results are doubtful; see the notes after them."], "band_gap_eV": {"HSE06": 3.21, "DD-r²SCAN": 3.69, "HISS": 4.06, "r²SCAN": 2.36}, "level_above_valence_band_eV": {"HSE06": 0.76, "DD-r²SCAN": 0.82, "HISS": 1.05, "r²SCAN": 0.09}, "distance_between_the_minima_u½Å": {"HSE06": 5.02, "DD-r²SCAN": 5.14, "HISS": 5.49, "r²SCAN": 4.25}, "longest_move_of_an_atom_Å": {"HSE06": 0.57, "DD-r²SCAN": 0.59, "HISS": 0.64, "r²SCAN": 0.47}, "part_of_each_relaxation_energy_from_ions_beyond_the_cell_eV": 0.14, "states": [{"charge": 1, "net_spin_μB": 0, "structure_in_HSE06": "One As lies 0.50 Å from a 4-fold site of N, with 1 N at 2.08 Å, 1 Be at 2.20 Å and 3 Ga at 2.30 to 2.54 Å. One Be lies 0.60 Å from a 4-fold site of Ga, with 3 N at 1.68 to 1.74 Å and 1 As at 2.20 Å. Those two atoms are 2.20 Å apart. Of the host's other atoms, these have drawn apart: Ga–N from 1.95 to 2.67 Å.", "relaxation_energy_eV": {"HSE06": 0.59, "DD-r²SCAN": 0.54, "HISS": 0.81, "r²SCAN": 0.18}, "phonon_energy_meV": {"HSE06": 30, "DD-r²SCAN": 30, "HISS": 35, "r²SCAN": 14}, "Huang_Rhys_factor": {"HSE06": 16.0, "DD-r²SCAN": 15.0, "HISS": 21.0, "r²SCAN": 4.5}}, {"charge": 0, "net_spin_μB": 1, "structure_in_HSE06": "One As lies on a 4-fold site of N, with 1 Be at 2.28 Å and 3 Ga at 2.30 Å. One Be lies 0.50 Å from a 4-fold site of Ga, with 3 N at 1.73 Å and 1 As at 2.28 Å. Those two atoms are 2.28 Å apart.", "relaxation_energy_eV": {"HSE06": 1.99, "DD-r²SCAN": 2.13, "HISS": 2.38, "r²SCAN": 1.58}, "phonon_energy_meV": {"HSE06": 37, "DD-r²SCAN": 38, "HISS": 40, "r²SCAN": 34}, "Huang_Rhys_factor": {"HSE06": 52.0, "DD-r²SCAN": 54.0, "HISS": 57.0, "r²SCAN": 44.0}}], "electron_capture": {"reaction": "As_N–Be_Ga(+1) + e⁻ → As_N–Be_Ga(0)", "centre": "attractive", "energy_released_eV": {"HSE06": 2.46, "DD-r²SCAN": 2.87, "HISS": 3.01, "r²SCAN": 2.27}, "barrier_rests_on_an_extended_curve_in": "HSE06, DD-r²SCAN, HISS and r²SCAN", "barrier_on_the_curves_eV": {"HSE06": 0.05, "r²SCAN": 0.04}, "emitted_light_eV": {"HSE06": 0.47, "DD-r²SCAN": 0.73, "HISS": 0.64, "r²SCAN": 0.69}, "its_width_at_0_K_eV": {"DD-r²SCAN": 0.49, "HISS": 0.48}, "absorbed_light_that_frees_the_carrier_eV": {"HSE06": 3.04, "DD-r²SCAN": 3.41, "HISS": 3.83}, "doubts_on_the_cross_section": "With the coupling at As_N–Be_Ga(+1) instead, HSE06 gives 1.5e-14 cm². An attractive centre often captures much faster through its hydrogen-like states.", "direct_multiphonon_cross_section_at_300_K_cm²": {"HSE06": 1.3e-15, "DD-r²SCAN": 1.7e-16, "HISS": 3.6e-16, "r²SCAN": 5.6e-16}, "its_range_among_the_hybrids_in_decades": 0.9, "in_HSE06": {"coupling_eV_per_u½Å": 0.0061, "coupling_taken_at": "As_N–Be_Ga(0)", "Sommerfeld_factor_at_300_K": 7.4, "coefficient_at_300_K_cm³_per_s": 3.4e-08, "cross_section_cm²": {"150 K": 1.8e-15, "450 K": 1.2e-15}, "its_activation_energy_near_300_K_eV": -0.01}}, "hole_capture": {"reaction": "As_N–Be_Ga(0) + h⁺ → As_N–Be_Ga(+1)", "centre": "neutral", "energy_released_eV": {"HSE06": 0.76, "DD-r²SCAN": 0.82, "HISS": 1.05, "r²SCAN": 0.09}, "barrier_on_the_curves_eV": {"HSE06": 0.04, "HISS": 0.08, "r²SCAN": 0.01}, "emitted_light_eV": {"HSE06": 0.17, "DD-r²SCAN": 0.28, "HISS": 0.23}, "absorbed_light_that_frees_the_carrier_eV": {"HSE06": 2.75, "DD-r²SCAN": 2.96, "HISS": 3.42, "r²SCAN": 1.68}, "doubts_on_the_cross_section": "A value over 3.2e-14 cm² passes what s-wave scattering allows at 300 K, so it only shows that the capture is very fast.", "direct_multiphonon_cross_section_at_300_K_cm²": {"HSE06": 5.9e-14, "DD-r²SCAN": 1.8e-14, "HISS": 3.8e-14, "r²SCAN": 9.6e-14}, "its_range_among_the_hybrids_in_decades": 0.5, "in_HSE06": {"coupling_eV_per_u½Å": 0.035, "coupling_taken_at": "As_N–Be_Ga(+1)", "Sommerfeld_factor_at_300_K": 1.0, "coefficient_at_300_K_cm³_per_s": 5.9e-07, "cross_section_cm²": {"150 K": 8e-14, "450 K": 5.1e-14}, "its_activation_energy_near_300_K_eV": -0.01}}, "agreement_between_methods": {"the_level_lies": {"in the gap's lower half": "HSE06, DD-r²SCAN, HISS and r²SCAN"}, "the_lower_barrier_on_the_curves_is": {"neither, within 0.05 eV or both too high": "HSE06, DD-r²SCAN, HISS and r²SCAN"}, "the_electron's_capture_is": {"inverted": "HSE06, DD-r²SCAN, HISS and r²SCAN"}, "the_hole's_capture_is": {"inverted": "HSE06, DD-r²SCAN and HISS", "not inverted": "r²SCAN"}, "range_of_λ_among_the_hybrids_as_percent_of_its_mean": 22}, "atoms_in_HSE06": {"orbital_that_takes_the_carrier": "By Löwdin's projections at x = 0.4 and one k-point, which can make like atoms differ, it has 40% on As1 (mostly p), 19% on N3 (mostly p) and 6% on Ga3 (mostly p), and 4% on the half of the atoms that is furthest from the defect.", "bonds_and_near_distances_that_change_most_Å_from_+1_to_0": ["N3–As1 2.078 → 2.990", "Ga4–N3 2.668 → 1.952", "Ga3–As1 2.537 → 2.297", "As1–Be1 2.198 → 2.283", "Ga5–N3 2.036 → 1.968", "N3–Ga6 2.031 → 1.965"], "columns": "atom | place at x = 0, in Å from the defect's middle | move to x = 1, in Å | moments at x = 0 and 1, in μB | Bader charges likewise", "nearest_atoms": ["As1 | -0.71 -0.68 -0.49 | -0.35 0.11 0.07 | 0.00 0.44 | -0.46 -0.82", "Be1 | 0.71 0.68 0.49 | 0.08 -0.17 -0.12 | 0.00 0.05 | 1.69 1.70", "N1 | 0.45 2.10 -0.37 | -0.01 -0.08 -0.01 | 0.00 0.07 | -1.85 -1.81", "N2 | 0.44 0.35 2.12 | 0.00 -0.05 -0.07 | 0.00 0.06 | -1.85 -1.81", "N3 | 1.37 -0.64 -0.43 | 0.56 0.08 0.05 | 0.00 0.07 | -1.66 -1.81", "Ga1 | -1.19 -2.79 0.31 | 0.02 0.05 0.00 | 0.00 0.03 | 1.50 1.49", "Ga2 | -1.19 -0.65 -2.75 | 0.01 0.02 0.03 | 0.00 0.03 | 1.52 1.51", "Ga3 | -2.86 0.41 0.29 | -0.13 0.01 0.02 | 0.00 0.03 | 1.54 1.49", "Ga4 | 3.71 0.41 0.28 | -0.12 -0.12 -0.08 | 0.00 0.01 | 1.62 1.67", "Ga5 | 1.87 -0.62 -2.41 | 0.09 0.01 0.06 | 0.00 0.00 | 1.68 1.69", "Ga6 | 1.86 -2.49 0.22 | 0.09 0.06 -0.01 | 0.00 0.00 | 1.68 1.69"]}, "curves_in_HSE06": {"columns": "x | Q in u½Å | the cell's energy in eV above its own minimum, of As_N–Be_Ga(+1) | of As_N–Be_Ga(0). Brackets mark a point that the curve leaves out, as one charge's electrons are changing their state there or before it, and a dash one that wasn't obtained.", "points": ["-0.59 | -2.96 | 2.697 | –", "-0.48 | -2.43 | 1.464 | –", "-0.36 | -1.79 | 0.610 | (3.267)", "-0.31 | -1.57 | 0.432 | (3.033)", "0.00 | 0.00 | 0.000 | 1.845", "0.20 | 1.00 | 0.070 | 1.269", "0.40 | 2.01 | 0.194 | 0.788", "0.60 | 3.01 | 0.294 | 0.404", "0.80 | 4.02 | 0.354 | 0.122", "1.00 | 5.02 | 0.445 | 0.000", "1.23 | 6.16 | 0.826 | 0.258", "1.33 | 6.70 | 1.232 | 0.635", "1.47 | 7.36 | 2.066 | 1.451", "1.58 | 7.96 | 3.286 | 2.664"]}, "host_crystal": {"primitive_cell_Å": ["3.1839 0.0000 0.0000", "-1.5920 2.7574 0.0000", "0.0000 0.0000 5.1846"], "supercell_matrix": [[3, -1, 1], [-2, -3, 2], [1, -2, -2]], "nearest_image_Å": 12.6, "means_over_directions_in_r²SCAN": {"optical_permittivity": 5.43, "static_permittivity": 9.95, "mean_longitudinal_optical_phonon_meV": 91}, "masses_of_one_band_and_valley_in_HSE06": {"electron": {"density_of_states": 0.2, "harmonic_mean": 0.2}, "hole": {"density_of_states": 1.4, "harmonic_mean": 0.51}}}, "notes_on_the_results": {"notes_with_values_in_HSE06_unless_they_name_another_method": ["In HISS an atom moves by over 0.6 Å, so one straight vibration describes the change only roughly."]}, "run_times": ["HSE06 relaxation and search for lower electronic states in our DFT code, 3 runs (156 atoms): 24 to 41 s each on one H100.", "HSE06 in our DFT code: both charges' relaxations, the points of both curves, and the searches for lower electronic states (156 atoms): 244 s on one H100.", "HSE06 relaxation of the perfect supercell, and band edges in the primitive cell, in our DFT code (156 atoms): 19 s on one H200.", "HSE06 electron–phonon couplings with the band edges in our DFT code (156 atoms): 132 s on one H100.", "DD-r²SCAN in our DFT code: both charges' relaxations, the points of both curves, and the searches for lower electronic states (156 atoms): 423 s on one H100.", "DD-r²SCAN relaxation of the perfect supercell, and band edges in the primitive cell, in our DFT code (156 atoms): 17 s on one H200.", "HISS in our DFT code: both charges' relaxations, the points of both curves, and the searches for lower electronic states (156 atoms): 317 s on one H100.", "HISS relaxation of the perfect supercell, and band edges in the primitive cell, in our DFT code (156 atoms): 28 s on one H200.", "r²SCAN in our DFT code: both charges' relaxations, the points of both curves, and the searches for lower electronic states (156 atoms): 1,103 s on 32 vCPUs (AMD EPYC 9755).", "r²SCAN relaxation of the perfect supercell, and band edges in the primitive cell, in our DFT code (156 atoms): 12 s on one H200."]}